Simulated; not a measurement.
{"series": "RuCl2(CO)2* → RuCl2(CO)* + CO* on Ru(0001)", "what_changes": "the layer that covers the face", "about": "These values are gathered from the members' own records, and the series may have further members that aren't given here. A pair of members is compared in the methods that have both. The methods disagree on it if two put it in opposite orders, each by more than any stated margin, and it's otherwise too close to tell if one is within that margin. Signs are counted likewise. A percentage is null where the mean size is within the margin. Agreement between methods doesn't show that they're right.", "quantities": [{"quantity": "the top above the reactants, in eV", "methods_and_checks": ["Plane-wave PAW DFT. rev-vdW-DF2 made the structures and vibrations, from starts that learned potentials proposed, and r²SCAN+rVV10, optB88-vdW and RPBE are single points on those structures. optB88-vdW is close kin to rev-vdW-DF2, so their agreement shows little. RPBE has no dispersion, so it binds large fragments too weakly, to the slab and to each other. A star marks what is adsorbed. Energies are electronic, with no zero-point energy unless they say so. PET-MAD ran with D3 dispersion. A covered cell keeps its whole layer, and no barrier to getting through that is counted. Against 15 barriers of small molecules on Ru, Rh, Ir and NiAl, derived from measurements (three are those of functionals that match molecular beams, one of them RPBE), the mean absolute error was 0.41 eV (46% of the mean size) in rev-vdW-DF2, 0.50 (55%) in r²SCAN+rVV10, 0.35 (39%) in optB88-vdW and 0.16 (18%) in RPBE. On average rev-vdW-DF2 put the 7 from the gas 0.56 eV (77%) too low, the 5 splittings on the surface 0.29 eV (31%) too low and the 3 recombinations 0.28 eV (22%) too high. In rev-vdW-DF2, 29 differences between them of over 0.2 eV (0.87 on average) were 58% off, and 86% had the right sign. So rev-vdW-DF2 missed our pass mark (0.2 eV and 25%, with differences under 50% off and 85% right in sign). RPBE met it. Trends between faces are barely tested. No measured case had a halogen, a precursor or a large ligand, or was on Mo or a silicide. That check is of clean faces. Among spectators only two values were checked, water's binding among O on Ru and CO's barrier to burning among O on Rh (with 0.44 of a layer, against the measured 0.5), and the mean absolute error was 0.18 eV (20% of the mean size) in rev-vdW-DF2, 0.33 (37%) in r²SCAN+rVV10, 0.18 (21%) in optB88-vdW and 0.27 (30%) in RPBE. These are too few for a pass."], "members": [{"member": "none", "rev-vdW-DF2": 0.51, "r²SCAN+rVV10": 0.54, "optB88-vdW": 0.52, "RPBE": 0.52}, {"member": "I*, 5 in the cell, or 4.9 a nm²", "note": "Its own record lists doubts.", "r²SCAN+rVV10": 0.75, "optB88-vdW": 0.79, "RPBE": 1.0}, {"member": "Cl*, 6 in the cell, or 5.9 a nm²", "note": "The Ru–C distance is already 2.64 Å in the minimum before this saddle, which is past what counts as a bond. Its own record lists doubts.", "r²SCAN+rVV10": 1.18, "optB88-vdW": 1.18, "RPBE": 1.38}, {"member": "N*, 6 in the cell, or 5.9 a nm²", "note": "Its own record lists doubts.", "r²SCAN+rVV10": 1.11, "optB88-vdW": 1.21, "RPBE": 1.5}, {"member": "O*, 10 in the cell, or 9.8 a nm²", "note": "Its own record lists doubts.", "rev-vdW-DF2": 0.98, "r²SCAN+rVV10": 1.06, "optB88-vdW": 1.01, "RPBE": 0.98}]}]}